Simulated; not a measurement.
{"step": "cyclo[CH(SiI)CHCHCHCH]* → cyclo[CH(Si)CHCHCHCH]* + I*", "face": "δ-Ni₂Si(100)", "about": "Part of a network of reactions for the thermal atomic layer deposition of Ni2Si on itself. The slab was cut from the crystal at rev-vdW-DF2's lattice (a = 5.016, b = 3.715, c = 7.040 Å), and is 6.9 Å thick, with its lowest 44% of atoms held and Ni outermost. In rev-vdW-DF2 it had the lowest surface energy, by only 1 to 3%, of 57 endings of 9 low-index faces that aren't polar, each in its smallest cell, at chemical potentials midway between those of the film's equilibria with its two neighbouring solids. In rev-vdW-DF2's tests of this slab with Cl, CO and an adatom, a finer k-mesh than the energies' moved an energy of adsorption by up to 0.007 eV (0.5%), a wider cell (where the site was the same) by 0.009 eV (0.7%), and more held layers by 0.07 eV (5.0%), where the percentages are of those energies' mean size. The film is taken to be this form of the crystal, though it may grow in another, or be amorphous.", "method": "Plane-wave PAW DFT in our DFT code. rev-vdW-DF2 made the structures and vibrations, from starts that learned potentials proposed, and r²SCAN+rVV10, optB88-vdW and RPBE are single points on those structures. optB88-vdW is close kin to rev-vdW-DF2, so their agreement shows little, and RPBE has no dispersion, so it binds large fragments too weakly. A star marks what is adsorbed. Each fragment is alone in its cell on a clean face, where a film that grows is crowded and rough. Energies are electronic, with no zero-point energy unless they say so. The slab is Ni48Si24, with its lowest 32 atoms held, in a cell of 1.05 nm² by 22.5 Å, with a dipole correction. Its k-mesh is 2×2 shifted for structures and 3×3 for energies, which are extrapolated from a Gaussian smearing of 0.2 eV. Each energy had a search for lower electronic states. rev-vdW-DF2's also tested for a magnet, and the other methods have spin only where it found one. Wavenumbers are with the slab held still, so by the reduced mass the stretch of a bond to one of its atoms is too low, by up to about half where that atom is much the lighter. Reactants and products are each at their lowest found, and apart, from runs that aren't among those timed here. Atoms count as bonded within 1.22 times the sum of their covalent radii plus 0.1 Å, and hollows of different stacking aren't told apart.", "search": "The learned potential PET-MAD began 18 scans and 40 guesses with the bonds half made, and refined the lowest, which it also tried at 24 other places. Another learned potential climbed from 32 copies of the lowest tops. DFT tried 3 of the lowest paths, and a lower one may exist. Moves between sites and conformers are taken to be faster than the step. One calculator jumped between all these structures, which is the likely cause of any warning on its trajectory's energy.", "known_errors": ["Against 15 barriers of small molecules on Ru, Rh, Ir and NiAl, derived from measurements (three are those of functionals that match molecular beams, one of them RPBE), the mean absolute error was 0.41 eV (46% of the mean size) in rev-vdW-DF2, 0.50 (55%) in r²SCAN+rVV10, 0.35 (39%) in optB88-vdW and 0.16 (18%) in RPBE. On average rev-vdW-DF2 put the 7 from the gas 0.56 eV (77%) too low, the 5 splittings on the surface 0.29 eV (31%) too low and the 3 recombinations 0.28 eV (22%) too high. In rev-vdW-DF2, 29 differences between them of over 0.2 eV (0.87 on average) were 58% off, and 86% had the right sign. So rev-vdW-DF2 missed our pass mark (0.2 eV and 25%, with differences under 50% off and 85% right in sign). RPBE met it. Trends between faces are barely tested. No measured case had a halogen, a precursor or a large ligand, or was on Mo or a silicide.", "A random 162 steps were searched again on PET-MAD alone, about three times as hard and from another seed. In rev-vdW-DF2 its top was over 0.1 eV lower (about 14% of a typical barrier) in 24, and that much higher in 11. Only 10 of the lower ones were converged saddles that lead to the products, and those were at most 0.5 eV lower.", "As a test of the program alone, VASP made r²SCAN+rVV10 single points on the same structures for 1099 steps of smaller fragments without spin. Its barriers differed from our DFT code's by a mean 0.004 eV (0.6% of their mean size), and by at most 0.03."], "outcome": "The top is a saddle that was converged on DFT's forces, with a negative curvature along its mode. DFT relaxations from its two sides gave the structures before and after it. Those could stop at 0.05 eV/Å, so either may be a shelf and no true minimum.", "top_above_the_reactants_eV": {"rev-vdW-DF2": 0.14, "r²SCAN+rVV10": 0.2, "optB88-vdW": 0.12, "RPBE": 0.13, "range": "0.08 eV, 54% of their mean size (0.08 eV without RPBE)"}, "reaction_energy_eV": {"rev-vdW-DF2": -0.89, "r²SCAN+rVV10": -1.03, "optB88-vdW": -0.86, "RPBE": -0.91, "range": "0.17 eV, 18% of their mean size (0.17 eV without RPBE)", "signs": "agree"}, "rates": {"about": "By transition-state theory, at kT/h over the highest in free energy of the top and the two sides, with no tunnelling, diffusion or count of equivalent paths. Where two fragments meet, a constant is per site, and is to be multiplied by both coverages. The adsorbate's atoms vibrate harmonically on a rigid slab, with imaginary modes and those under 50 cm⁻¹ raised to that, which understates the entropy of what is loosely bound.", "°C": [200, 300, 400], "forward": {"rev-vdW-DF2_zero_point_change_to_the_top_eV": 0.0, "rev-vdW-DF2_prefactor_over_the_top_at_300_°C_per_s": "1.7e+12", "log10_rate_constant_per_s": {"rev-vdW-DF2": [10.8, 11.0, 11.2], "r²SCAN+rVV10": [10.1, 10.5, 10.8], "optB88-vdW": [11.0, 11.2, 11.4], "RPBE": [10.9, 11.1, 11.3], "range": [0.9, 0.7, 0.6], "range_without_RPBE": [0.9, 0.7, 0.6]}}, "backward": {"rev-vdW-DF2_zero_point_change_to_the_top_eV": -0.03, "rev-vdW-DF2_prefactor_over_the_top_at_300_°C_per_s": "2.3e+12", "log10_rate_constant_per_s": {"rev-vdW-DF2": [1.8, 3.6, 4.9], "r²SCAN+rVV10": [-0.3, 1.9, 3.4], "optB88-vdW": [2.3, 4.0, 5.3], "RPBE": [1.6, 3.5, 4.8], "range": [2.6, 2.1, 1.9], "range_without_RPBE": [2.6, 2.1, 1.9]}}}, "in_rev-vdW-DF2": {"apart": {"cyclo[CH(SiI)CHCHCHCH]*": "I to 1 Ni; Si to 3 Ni and 2 Si; C to 1 Ni (×4)", "I*": "I to 2 Ni", "cyclo[CH(Si)CHCHCHCH]*": "Si to 3 Ni and 3 Si; C to 1 Ni (×4)"}, "along_the_path": {"before": {"eV_against_the_top_on_the_structures_mesh": -0.13, "parting_I1–Si2_Å": 2.69, "bonded": "I to 1 Ni; Si to 3 Ni and 2 Si; C to 1 Ni (×4)"}, "top": {"eV_against_the_top_on_the_structures_mesh": 0.0, "parting_I1–Si2_Å": 3.04, "bonded": "I to 1 Ni; Si to 3 Ni and 2 Si; C to 1 Ni (×4)"}, "after": {"eV_against_the_top_on_the_structures_mesh": -0.17, "parting_I1–Si2_Å": 3.77, "bonded": "I to 2 Ni; Si to 3 Ni and 2 Si; C to 1 Ni (×4)"}}, "at_the_top": {"bonds_to_the_slab_Å": {"I1–Ni(s)": [2.52], "Si2–Ni(s)": [2.23, 2.29, 2.37], "Si2–Si(s)": [2.76, 2.82], "C5–Ni(s)": [2.08], "C7–Ni(s)": [2.12], "C9–Ni(s)": [2.12], "C11–Ni(s)": [2.09]}, "own_bonds_Å": {"I1–Si2": 3.04, "Si2–C3": 1.96, "C3–C5": 1.52, "C5–C7": 1.43, "C7–C9": 1.5, "C3–C11": 1.52, "C9–C11": 1.43}, "bader_charge_e": -0.13, "bader_charges_e": {"I1": -0.3, "Si2": 0.99, "C3": -0.56, "C5": -0.12, "C7": -0.13, "C9": -0.13, "C11": -0.12}, "work_function_eV": {"clean": 4.95, "with_it": 4.42}, "d_band_centre_of_the_bonded_atoms_when_clean_eV": -1.57, "largest_move_of_a_slab_atom_Å": 0.53, "wavenumbers_cm-1": "40i 32 115 120 154 210 225 235 305 334 355 405 553 629 719 742 760 765 848 894 901 943 950 1021 1033 1035 1150 1210 1265 1306 1337 2873 2971 2989 3065 3067", "structure_Å": "I1 0.00 0.00 2.34; Si2 -2.68 -0.34 0.95; C3 -3.79 -1.66 1.89; H4 -3.57 -1.45 2.96; C5 -3.55 -3.15 1.66; H6 -2.67 -3.62 2.10; C7 -4.82 -3.81 1.59; H8 -5.00 -4.80 2.04; C9 -5.90 -2.78 1.60; H10 -6.87 -3.00 2.06; C11 -5.29 -1.49 1.69; H12 -5.80 -0.63 2.14; Ni(s) -0.64 -0.89 0.07; Ni(s) -2.61 -0.39 -1.41; Si(s) -4.85 0.08 -0.70; Si(s) -2.07 -2.55 -0.70; Ni(s) -3.24 1.59 -0.01; Ni(s) -3.72 -4.06 -0.20; Ni(s) -6.23 -1.66 -0.17"}}, "run_times": ["a search for a fragment's poses with the learned potential PET-MAD (84 atoms): 642 s on 16 vCPUs (AMD EPYC).", "a search for a step's saddles with the learned potential PET-MAD (84 atoms): 1,039 s on 16 vCPUs (Intel Xeon).", "rev-vdW-DF2 search for a saddle and its ends in our DFT code, with the learned potential PET-MAD choosing the steps, 2 runs (84 atoms): 250 to 1,273 s each on 16 vCPUs (AMD EPYC, Intel Xeon).", "rev-vdW-DF2 relaxation of a slab in our DFT code (72 atoms): 23 s on 16 vCPUs (AMD EPYC).", "rev-vdW-DF2 single point on a slab in our DFT code, with a search for lower electronic states, 3 runs (72 to 84 atoms): 21 to 262 s each on 16 vCPUs (AMD EPYC).", "r²SCAN+rVV10 single point on a slab in our DFT code, with a search for lower electronic states, 2 runs (72 to 84 atoms): 89 to 193 s each on 16 vCPUs (AMD EPYC).", "optB88-vdW single point on a slab in our DFT code, with a search for lower electronic states, 2 runs (72 to 84 atoms): 32 to 151 s each on 16 vCPUs (AMD EPYC, Intel Xeon).", "RPBE single point on a slab in our DFT code, with a search for lower electronic states, 2 runs (72 to 84 atoms): 26 to 47 s each on 16 vCPUs (AMD EPYC).", "searches for saddles and their ends with a learned potential, and not DFT (84 atoms): 24 s on one shared H100.", "rev-vdW-DF2 force constants of an adsorbate by finite differences in our DFT code, 2 runs (84 atoms): 450 to 454 s each on 16 vCPUs (AMD EPYC)."]}